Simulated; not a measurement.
{"formula": "ThAgPO", "space_group": "P4/nmm", "property": "electronic permittivity and Born charges", "method": {"name": "HSE06 perturbation theory, with the ions held, on the structure from r²SCAN", "program": "dft", "known_error": "In our tests of HSE06 on 19 crystals without moments, the electronic permittivity was typically 2% from the measured one, and at worst 35% too low."}, "notes": ["The indices and the reflectance, at normal incidence, hold well below the gap and above the vibrations, and the polarisability is by Clausius and Mossotti's relation. A single permittivity is a mean over directions, and the single index and the reflectance follow from the mean electronic permittivity. The principal indices are listed lowest first, and the birefringence is their spread.", "Tensors have x along a and y in the plane of a and b, and a Born tensor is that of the atom at its site's listed position, with a row for each direction of the field.", "The structure's stability wasn't tested in HSE06.", "The values leave out spin–orbit coupling.", "The remaining notes are on the crystal's structure and ground state.", "r²SCAN puts Cu's and Ag's filled d levels too high, so such a compound's gap is typically 0.6 to 1.1 eV too narrow, and can close."], "caution": "Some of these results are doubtful; see the notes after them.", "values": {"electronic_permittivity": 11.3, "refractive_index": 3.36, "principal_refractive_indices": [3.038, 3.511, 3.511], "birefringence": 0.473, "reflectance_below_the_gap": 0.293, "electronic_polarisability_Å3_per_formula_unit": 12.9, "electronic_permittivity_tensor": [[12.3, 0, 0], [0, 12.3, 0], [0, 0, 9.23]], "born_charges_e": [{"site": "Th", "mean": 6.78, "tensor": [[6.59, 0, 0], [0, 6.59, 0], [0, 0, 7.15]]}, {"site": "Ag", "mean": 0.64, "tensor": [[0.79, 0, 0], [0, 0.79, 0], [0, 0, 0.35]]}, {"site": "P", "mean": -3.41, "tensor": [[-4.02, 0, 0], [0, -4.02, 0], [0, 0, -2.19]]}, {"site": "O", "mean": -4.01, "tensor": [[-3.36, 0, 0], [0, -3.36, 0], [0, 0, -5.3]]}]}, "structure": {"origin_choice": 2, "cell": {"a": 3.973, "c": 8.843}, "sites": [["Th", "2c", 0.25, 0.25, 0.3467], ["Ag", "2a", 0.75, 0.25, 0], ["P", "2c", 0.25, 0.25, 0.7989], ["O", "2b", 0.75, 0.25, 0.5]], "relaxed_in": "r²SCAN", "starting_structure": "a calculated one from the Materials Project"}, "ground_state": {"method": "r²SCAN", "program": "dft", "energy_above_hull_meV_per_atom": 0, "magnetic_order": "none"}, "notes_on_the_results": {"notes": ["The field's first k-mesh was too coarse, so HSE06's response is from a finer one.", "Where the gap without exact exchange is narrow or closed, as it is here, HSE06's electronic permittivity can be far off."]}, "run_times": {"this_property": ["HSE06 single point (8 atoms, 64 k-points): 15 s on 16 vCPUs (AMD EPYC).", "HSE06 DFPT permittivity and Born charges with their ground state (8 atoms, 64 k-points): 4.2 min on 16 vCPUs (AMD EPYC).", "HSE06 DFPT permittivity and Born charges with their ground state (8 atoms, 216 k-points, 1,296-point non-uniform k-mesh for the field's response in a reduced basis, 3×3×3 k-mesh for the exact exchange in that response): 25 min on 32 vCPUs (Intel Xeon).", "Together these used 14 vCPU-hours."]}}